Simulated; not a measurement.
{"formula": "Ti3FeN", "space_group": "Cmcm", "property": "altermagnetism and spin splitting", "method": {"name": "r²SCAN", "program": "dft", "known_error": "Its classing of a given order agreed with a second analysis for all 137 antiferromagnets in our tests, so it is as sure as the calculated order and structure."}, "notes": ["The remaining notes are on the crystal's structure and ground state.", "r²SCAN can give a metal moments that are too large, or that the real one lacks, and can choose the wrong order."], "structure": {"cell": {"a": 3, "b": 10.427, "c": 8.077}, "sites": [["Ti", "4c", 0, 0.0599, 0.25], ["Ti", "8f", 0, 0.3677, 0.0594], ["Fe", "4c", 0, 0.7438, 0.25], ["N", "4a", 0, 0, 0]], "relaxed_in": "r²SCAN", "starting_structure": "a calculated one from the Open Quantum Materials Database"}, "values": {"is_altermagnet": false, "largest_spin_moment_within_a_sphere_μB": 1.11}, "ground_state": {"method": "r²SCAN", "program": "dft", "energy_above_hull_meV_per_atom": 84, "magnetic_order": "antiferromagnetic"}, "notes_on_the_results": {"notes": ["In the calculated order, spins are opposed in all of the Fe–Fe pairs at 3.00 Å and in half at 4.31 Å. The real crystal's pattern can be another.", "It isn't an altermagnet, since a translation takes one spin's atoms to the other's, which makes the two spins' bands the same at every k-point. None of the orders that were searched is one."]}}